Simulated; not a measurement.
{"formula": "CsK2SbI6", "space_group": "R3", "property": "Bader charges", "method": {"name": "r²SCAN+rVV10, with Bader's analysis of the density", "program": "our DFT code", "known_error": "In our tests on over 100 crystals, our DFT code's and VASP's mean charges of an element differed by 0.01 e in the median, and by about 0.3 e at most, in perchlorates, where our DFT code's match a calculation with all the electrons."}, "notes": ["A Bader charge is not an oxidation state: in a salt it's usually smaller, and in an alloy it also counts how the atoms share the space.", "Our own script averages the atoms' charges, and gives any maximum of the density on a bond between two like atoms of a non-metal or metalloid to those atoms.", "The values leave out spin–orbit coupling.", "The remaining notes are on the crystal's structure and ground state.", "The gap of a halide in r²SCAN+rVV10 is typically 25 to 35% too narrow, by our tests.", "With spin–orbit coupling a gap in r²SCAN+rVV10 is usually too narrow, so it needn't be nearer the real one than the gap without."], "structure": {"cell": {"a": 8.696, "c": 22.39}, "sites": [["Cs", "3a", 0, 0, 0], ["K", "3a", 0, 0, 0.1967], ["K", "3a", 0, 0, 0.7243], ["Sb", "3a", 0, 0, 0.5236], ["I", "9b", 0.0533, 0.3658, 0.1123], ["I", "9b", 0.081, 0.7056, 0.273]], "relaxed_in": "r²SCAN+rVV10", "starting_structure": "a calculated one from the Alexandria database"}, "values": {"mean_charges_e": {"Cs": 0.83, "K": 0.83, "Sb": 1.1, "I": -0.6}, "mean_basin_volumes_Å3": {"Cs": 41.1, "K": 23.1, "Sb": 23.5, "I": 57.3}}, "ground_state": {"method": "r²SCAN+rVV10", "program": "our DFT code", "energy_above_hull_meV_per_atom": 77, "magnetic_order": "none"}, "notes_on_the_results": {"notes": ["The basins leave out 7% of the cell, where the density is under 0.001 electrons per bohr³."]}, "run_times": {"this_property": ["Our DFT code, r²SCAN+rVV10 single point with Bader charges (10 atoms, 98 k-points): 32 s on 4 vCPUs (AMD EPYC)."]}}